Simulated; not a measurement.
{"formula": "LaYSc4", "space_group": "Cmcm", "property": "electric field gradients and quadrupole couplings", "method": {"name": "r²SCAN", "program": "dft", "known_error": "These runs use the DFT code's usual PAW data, as the ground state did."}, "notes": ["The gradients are for atoms at rest. Vzz is the tensor's principal value of largest size. A coupling is the size of eQVzz/h, for the isotope's tabulated quadrupole moment Q (Stone, IAEA, INDC(NDS)-0833, 2021). A site's number counts its element's sites in the structure's order.", "The gradients are those of the magnetic state, whose order, uneven filling of the orbitals or slight distortion can give a site a gradient or an asymmetry that the structure's symmetry forbids. Where it makes a site's atoms differ, the largest is given. An NQR line leaves out the hyperfine field of that order, which would split it."], "caution": "Some of these results are doubtful; see the notes after them.", "values": {"sites": {"La": {"Vzz_1e21_V_per_m2": 17.6, "asymmetry": 0.07, "isotope": "139La", "quadrupole_coupling_size_MHz": 87.8, "highest_NQR_line_MHz": 18.8}, "Y": {"Vzz_1e21_V_per_m2": 9.53, "asymmetry": 0.06}, "Sc1": {"Vzz_1e21_V_per_m2": 0.21, "asymmetry": 0.16, "Vzz_axis": "towards a neighbouring Sc", "isotope": "45Sc", "quadrupole_coupling_size_MHz": 1.1, "highest_NQR_line_MHz": 0.236}, "Sc2": {"Vzz_1e21_V_per_m2": 0.9, "asymmetry": 0.95, "Vzz_axis": "at 71° to its shortest bond (to Sc)", "isotope": "45Sc", "quadrupole_coupling_size_MHz": 4.81, "highest_NQR_line_MHz": 0.929}}}, "structure": {"cell": {"a": 6.58, "b": 18.801, "c": 5.441}, "sites": [["La", "4c", 0, 0.1224, 0.25], ["Y", "4c", 0, 0.6268, 0.25], ["Sc", "8g", 0.2455, 0.4582, 0.25], ["Sc", "8g", 0.2486, 0.2913, 0.25]], "relaxed_in": "r²SCAN", "starting_structure": "a calculated one from the Alexandria database"}, "ground_state": {"method": "r²SCAN", "program": "dft", "energy_above_hull_meV_per_atom": 100, "magnetic_order": "antiferromagnetic"}, "notes_on_the_results": {"notes": ["At La and Y, a coarser mesh of k-points may change the gradient by up to a quarter, or by 0.04 × 10²¹ V/m² where it is small.", "Where the asymmetry is near 1, Vzz's sign and axis say little.", "The remaining notes are on the crystal's structure and ground state.", "DFT often gives a metal weak moments that the real one lacks, so this one's may not be real."]}, "run_times": {"this_property": ["r²SCAN single point with electric field gradients (24 atoms, 300 k-points, spin-polarised): 4.7 min on 16 vCPUs (Intel Xeon).", "r²SCAN single point with electric field gradients on a coarser k-mesh as a check (24 atoms, 140 k-points, spin-polarised): 3.9 min on 16 vCPUs (Intel Xeon).", "Together these used 2.3 vCPU-hours."]}}